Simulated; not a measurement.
{"formula": "Ni6RhCu", "space_group": "Fmmm", "property": "electric field gradients and quadrupole couplings", "method": {"name": "r²SCAN", "program": "our DFT code", "known_error": "In our tests on 74 crystals, none a known magnet or with a U, 83 quadrupole couplings lay typically 10% from the measured ones, but small ones can be far off, and in four salts with nearly degenerate d orbitals Fe's Mössbauer splittings were mostly 1.6 to 3 times too large."}, "notes": ["The gradients are for atoms at rest. Vzz is the tensor's principal value of largest size. A coupling is the size of eQVzz/h, for the isotope's tabulated quadrupole moment Q (Stone, IAEA, INDC(NDS)-0833, 2021). A site's number counts its element's sites in the structure's order.", "The gradients are those of the magnetic state, whose order, uneven filling of the orbitals or slight distortion can give a site a gradient or an asymmetry that the structure's symmetry forbids. Where it makes a site's atoms differ, the largest is given. An NQR line leaves out the hyperfine field of that order, which would split it.", "The remaining notes are on the crystal's structure and ground state.", "r²SCAN can give a metal moments that are too large, or that the real one lacks, and can choose the wrong order."], "caution": "Some of these results are doubtful; see the notes after them.", "structure": {"cell": {"a": 5.013, "b": 7.076, "c": 10.048}, "sites": [["Ni", "8i", 0, 0, 0.2512], ["Ni", "16j", 0.25, 0.25, 0.1295], ["Rh", "4a", 0, 0, 0], ["Cu", "4b", 0, 0, 0.5]], "relaxed_in": "r²SCAN", "starting_structure": "a calculated one from the Alexandria database"}, "values": {"sites": {"Ni1": {"Vzz_1e21_V_per_m2": -1.33, "asymmetry": 0.74, "isotope": "61Ni", "quadrupole_coupling_size_MHz": 5.22, "highest_NQR_line_MHz": 2.84}, "Ni2": {"Vzz_1e21_V_per_m2": -1.15, "asymmetry": 0.72, "isotope": "61Ni", "quadrupole_coupling_size_MHz": 4.49, "highest_NQR_line_MHz": 2.43}, "Rh": {"Vzz_1e21_V_per_m2": 1.91, "asymmetry": 0.87}, "Cu": {"Vzz_1e21_V_per_m2": 0.97, "asymmetry": 0.65, "Vzz_axis": "along b", "isotope": "63Cu", "quadrupole_coupling_size_MHz": 5.14, "highest_NQR_line_MHz": 2.75}}}, "ground_state": {"method": "r²SCAN", "program": "our DFT code", "energy_above_hull_meV_per_atom": 29, "magnetic_order": "ferromagnetic"}, "notes_on_the_results": {"notes": ["By Löwdin's projections, Cu's d orbitals hold 9.73 electrons, and dxy + dx²−y² − (dxz + dyz)/2 − dz² is −0.02, with z along the axis of Vzz. These counts move charge from anions to cations, so they compare only between sites with like neighbours, and to about 0.03 electron. A positive imbalance makes Vzz more positive, but uneven p orbitals, which aren't counted, often outweigh it.", "The gradient at Ni1 and Ni2 is less sure than the known error says. In our repeats of gradients over 0.3 × 10²¹ V/m² that passed our other checks, our DFT code's and VASP's sizes differed by over a quarter at 17 of 48 sites of Ni and 12 of 44 of Ir, against 4% of all others.", "At Ni1, Ni2 and Rh, a coarser mesh of k-points may change the gradient by up to a quarter, or by 0.04 × 10²¹ V/m² where it is small.", "Where the asymmetry is near 1, Vzz's sign and axis say little.", "The remaining notes are on the crystal's structure and ground state.", "The ground state leaves out spin–orbit coupling, which is strong on Rh, and can change or remove the moments, and with them the order and any gap."]}, "run_times": {"this_property": ["Our DFT code, r²SCAN single point with electric field gradients, 2 runs (8 atoms, spin-polarised): 71 s (2,560 k-points) and 5.8 min (4,096 k-points) on 16 vCPUs.", "Our DFT code, r²SCAN single point (8 atoms, 1,024 k-points, spin-polarised): 80 s on 16 vCPUs (Intel Xeon).", "Together these used 2.2 vCPU-hours."]}}